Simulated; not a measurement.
{"formula": "HfS2", "space_group": "R-3m", "property": "self-trapping of a carrier as a small polaron", "of": {"carrier": "hole"}, "method": {"name": "r²SCAN+rVV10 supercell at one k-point, searched from several distortions in PBEsol, with the carrier's self-interaction avoided by taking its energy from an orbital of the distorted, neutral cell and its forces from a run with a twentieth of it, and corrected for the cell's size", "program": "VASP 6.6.1, with our DFT code for the permittivities, and pydefect 0.10.1 for the correction", "known_error": "In 34 cases in oxides and halides, of which only three were free holes, it agreed with measurement on whether a carrier traps itself."}, "notes": ["A starting distortion around a single atom was calculated for S, and for no other element.", "The values leave out spin–orbit coupling.", "The remaining notes are on the crystal's structure and ground state.", "The gap in r²SCAN+rVV10 is typically 20 to 30% too narrow, by our tests."], "structure": {"cell": {"a": 3.632, "c": 35.655}, "sites": [["Hf", "6c", 0, 0, 0.0824], ["S", "6c", 0, 0, 0.2106], ["S", "6c", 0, 0, 0.3755]], "relaxed_in": "r²SCAN+rVV10", "starting_structure": "a calculated one from the Alexandria database"}, "values": {"trapping_energy_eV": 0.0}, "ground_state": {"method": "r²SCAN+rVV10", "program": "our DFT code", "energy_above_hull_meV_per_atom": 0, "magnetic_order": "none"}, "notes_on_the_results": {"notes": ["The supercell has 48 atoms, and its images lie 9.6 Å apart. In that cell, at one mean-value k-point, away from Γ, VASP relaxed four starting distortions with PBEsol, in which none bound the hole, and then the likeliest that hadn't stayed localised with r²SCAN+rVV10. In r²SCAN+rVV10, at that k-point, the undistorted cell's highest filled orbital is 90% on S and 10% on Hf, counting only what lies within spheres about the atoms.", "No self-trapped hole was found. Held on a pair of S that were 3.54 Å apart, it costs 0.4 eV more than a free one in PBEsol. From the likeliest other starting structure it spread too far to count as localised in both functionals, even when the forces that it exerts on the atoms were artificially increased. So the trapping energy is given as 0. A large polaron, wider than the cell, isn't ruled out."]}, "run_times": {"this_property": ["Our DFT code, r²SCAN single point, 2 runs (6 atoms): 6 s (100 k-points) and 9 s (338 k-points) on 4 vCPUs (AMD EPYC).", "Our DFT code, r²SCAN single point with band energies, 3 runs (6 atoms, 100 k-points): from 6 s (bands at 39 k-points) to 9 s (bands at 61 k-points) on 4 vCPUs (AMD EPYC), summing to 22 s.", "Our DFT code, r²SCAN DFPT Γ-point phonons, permittivity and Born charges with their ground state (6 atoms, 128 k-points, further k-points of its own for the field's response): 25 s on 16 vCPUs (AMD EPYC).", "pydefect, finite-size charge corrections, 4 runs: 3 to 6 s each on 4 vCPUs (AMD EPYC), summing to 19 s."]}}